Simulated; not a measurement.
{"formula": "FeAl", "space_group": "Pm-3m", "property": "relaxed structure and ground state", "method": {"name": "LDA", "program": "dft", "in_general": "The crystal is relaxed with density functional theory in a plane-wave PAW code, using LDA, the local density approximation, with spin. DFT starts from a learned potential's guess (PET-MAD or PET-OMat) where that lies near the starting structure, and from the starting structure too where the guess goes far. A few collinear magnetic orders are tried wherever a moment survives, and the relaxation keeps the starting symmetry unless such an order lowers it. All this is at 0 K, for perfectly ordered crystals, without zero-point energy, spin–orbit coupling, a Hubbard U or long-range dispersion forces.", "caveats": ["Its PAW files were made for PBE, and in tests two programs' LDA formation energies typically differed by 0.01 eV per atom, and by 0.02 in oxides."]}, "values": {"volume_Å3_per_atom": 11.16, "density_g_per_cm3": 6.16, "formation_energy_eV_per_atom": -0.345, "band_gap_eV": 0.0, "magnetic_order": "ferromagnetic", "net_spin_moment_μB_per_formula_unit": 0.63, "largest_atomic_spin_moment_μB": 0.64}, "structure": {"cell": {"a": 2.816}, "sites": [["Fe", "1a", 0, 0, 0], ["Al", "1b", 0.5, 0.5, 0.5]], "relaxed_in": "LDA", "starting_structure": "a measured one from the Crystallography Open Database", "before_relaxation": {"space_group": "Pm-3m", "cell": {"a": 2.91}, "sites": [["Fe", "1a", 0, 0, 0], ["Al", "1b", 0.5, 0.5, 0.5]]}}, "measured": ["Measured at an unlisted temperature: a = 2.910 Å (Makhlouf et al., Journal of Magnetism and Magnetic Materials 135, 257, 1994; COD 1541193). The relaxed volume is 9.4% smaller."], "notes_on_the_results": {"notes": ["Relaxed FeAl: space group Pm-3m, 2 atoms in the primitive cell, 11.16 Å³ per atom, 6.16 g/cm³", "Neighbours: Fe has 8 Al at 2.44 Å and 6 Fe at 2.82 Å. Al has 8 Fe at 2.44 Å and 6 Al at 2.82 Å.", "Formation energy: −0.345 eV per atom, from hcp Fe (space group P6_3/mmc; LDA puts this form 160 meV per atom lower than bcc Fe) and fcc Al (space group Fm-3m).", "Magnetism: ferromagnetic, with a net moment of 0.63 μB per formula unit (μ₀M = 0.331 T). The moments within atomic spheres, whose radii are about 0.4 of each atom's shortest bond and so grow with it, are Fe 0.64 μB.", "This is the lowest state found from 12 collinear starts. On the structure relaxed from parallel spins, rougher runs with fewer k-points give the states these energies in meV per Fe, by the share of Fe–Fe pairs that are opposed: parallel, 0; 1/6 at 2.82 Å and 1/3 at 3.98 Å, +3.8; 1/3 at 2.82 Å and half at 3.98 Å (0.5 μB on Fe), +7.9; 1/3 at 2.82 Å and 2/3 at 3.98 Å (0.4 μB on Fe), +12.0. With each relaxed and with the full k-points, the best other state lies 4.1 meV per Fe higher. The list leaves out further states, from +12.9 up.", "Band gap (LDA): none, so it is a metal. The density of states at the Fermi level, averaged over about 0.1 eV, is 1.00 per eV per atom. Its spin polarisation is 67%, in favour of the minority spin."]}, "run_times": {"this_calculation": ["LDA single point, 17 runs: from 1 s (2 atoms, 500 k-points, spin-polarised) to 20 s (4 atoms, 1,458 k-points, spin-polarised, light settings) on 4 vCPUs (AMD EPYC), summing to 86 s.", "LDA single point (8 atoms, 3,456 k-points, spin-polarised): 7 s on 16 vCPUs (AMD EPYC).", "LDA relaxation, 4 runs (spin-polarised): from 6 s (2 atoms, 4,000 k-points, 4 steps) to 18 s (8 atoms, 400 k-points, 6 steps) on 4 vCPUs (AMD EPYC), summing to 40 s.", "LDA relaxation, 2 runs (4 atoms, 6,912 k-points, spin-polarised, 4 steps): 25 to 82 s each on 16 vCPUs (AMD EPYC).", "LDA single point with band energies (2 atoms, 24×24×24 k-mesh, bands at 338 k-points, spin-polarised): 5 s on 4 vCPUs (AMD EPYC).", "Together these used 39 vCPU-minutes."]}}